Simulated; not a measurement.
{"formula": "CdCO3", "space_group": "R-3c", "property": "the elastic constants, and the bulk, shear and Young's moduli", "method": {"name": "small strains, starting from the crystal as relaxed in LAK", "program": "VASP 6.6.1", "run_in": "LAK", "as_run": ["VASP strained the relaxed crystal, in LAK."], "by_quantity": ["bulk modulus: LAK, Hill's mean"], "in_general": "The cell is strained slightly along each independent direction, its atoms are relaxed, and the elastic constants are read from the stresses, in the ground state's own method and magnetic order. The moduli are Hill's means for a dense polycrystal at 0 K. They say how a perfect crystal gives at first, and nothing of when it yields or breaks. Our DFT code, VASP or ABINIT gives the forces and stresses, and our own scripts fit the constants to them. Outside our DFT code they also relax the atoms, and they correct VASP's stress for its cutoff."}, "notes": ["VASP strained the relaxed crystal, in LAK."], "structure": {"cell": {"a": 4.981, "c": 16.447}, "sites": [["Cd", "6b", 0, 0, 0], ["C", "6a", 0, 0, 0.25], ["O", "18e", 0.2587, 0, 0.25]], "relaxed_in": "LAK", "starting_structure": "a measured one from the Crystallography Open Database"}, "values": {"bulk_modulus_in_GPa": 108, "shear_modulus_in_GPa": 36, "Young's_modulus_in_GPa": 98}, "notes_on_the_results": {"notes": ["Elastic constants in GPa (atoms relaxed under strains of about 1%, x along a and y in the plane of a and b): C₁₁ = 189, C₁₂ = 96.8, C₁₃ = 81.6, C₃₃ = 115, C₄₄ = 36.8, C₁₄ = 15.7.", "A polycrystal, by Hill's mean: bulk modulus 108 GPa, shear modulus 36.4 GPa, Young's modulus 98.2 GPa, Poisson's ratio 0.35."]}, "run_times": {"this_calculation": ["The learned potential PET-OMat, finite-difference Hessian to precondition DFT's relaxation, 5 runs (10 atoms): 4 to 5 s each on 4 vCPUs (AMD EPYC), summing to 24 s.", "VASP, LAK relaxation in a fixed cell for the elastic constants, 5 runs (10 atoms, 196 k-points): from 60 s (2 steps) to 3.7 min (3 steps) on 16 vCPUs, summing to 13 min.", "Together these used 3.6 vCPU-hours."]}}